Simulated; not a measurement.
{"formula": "Ba2Y2O5", "space_group": "C2/m", "property": "point defect", "of": {"defect": "Y vacancy"}, "method": {"name": "r²SCAN supercell at one k-point, searched from several starting structures in PBEsol, corrected for its size, and set against HSE06's band edges", "program": "VASP 6.6.1, with our DFT code for the band edges and the permittivity, and pydefect 0.10.1 for the correction", "known_error": "This sort of defect wasn't checked systematically, but donors' levels deeper than 0.1 eV were 0.4 eV from measured ones on average, and anion vacancies' 0.6 eV; formation energies were 0.5 eV off for Schottky and Frenkel pairs, nearly all in halides, and a like calculation of neutral oxygen vacancies was 0.8 eV off."}, "notes": ["Charges from +1 to −3 were calculated, in a supercell of 72 atoms whose images lie 11.1 Å apart. There, at one mean-value k-point, away from Γ, VASP relaxed 39 defect structures with PBEsol, and then, with r²SCAN, the best at each charge that the defect held. A relaxation stops, often at its first step in the second functional, once it is predicted to gain under 4 meV more in the first or 8 meV in the second, and that gain is counted. One that runs out of steps may have up to 50 meV left. The size correction (after Kumagai and Oba) uses a static permittivity of 13.9 to 19.9 by axis.", "Only the nearest neighbours are listed, so longer bonds may be left out.", "The remaining notes are on the crystal's structure and ground state.", "The gap in r²SCAN is typically 20 to 30% too narrow, by our tests."], "caution": "Some of these results are doubtful; see the notes after them.", "structure": {"cell": {"a": 12.346, "b": 4.299, "c": 7.082, "beta": 123.71}, "sites": [["Ba", "4i", 0.3702, 0, 0.0214], ["Y", "4i", 0.1125, 0, 0.4132], ["O", "2a", 0, 0, 0], ["O", "4i", 0.1133, 0, 0.7265], ["O", "4i", 0.3442, 0, 0.6188]], "relaxed_in": "r²SCAN", "starting_structure": "a calculated one from the Alexandria database"}, "values": {"stable_charges": null, "transition_levels": null, "formation_energy_with_fermi_level_at_valence_band_top_eV": null, "formation_energy_with_fermi_level_in_mid_gap_eV": null}, "ground_state": {"method": "r²SCAN", "program": "our DFT code", "energy_above_hull_meV_per_atom": 56, "magnetic_order": "none"}, "notes_on_the_results": {"notes": ["The band edges are HSE06's, by our DFT code, 4.3 eV apart. Aligned by the mean electrostatic potential, HSE06's valence-band top lies 0.74 eV below r²SCAN's, and its conduction-band bottom 0.34 eV above r²SCAN's, whose gap is 3.28 eV with the supercell's settings. Unless it is said below, a deep level stays put while those edges move, so its depth changes by that edge's shift.", "The defect's levels aren't settled, since at a charge of −1 a run didn't finish or didn't settle.", "The study goes on without counting those runs of the defect, so none of the numbers below is settled. As the Fermi level rises through the gap, the defect's charge goes from +1 to −1, then −2, then −3. (+1/−1) lies 0.66 eV above the valence-band top and 3.69 eV below the conduction-band bottom. It takes more than one electron at once (negative U), and there the charge 0 lies 0.60 eV higher. (−1/−2) lies 1.50 eV above the valence-band top and 2.85 eV below the conduction-band bottom. (−2/−3) lies 1.71 eV above the valence-band top and 2.64 eV below the conduction-band bottom.", "At a charge of −3, one Ba atom nearby moves 1.9 Å towards the site, and then has 4 O at 2.48 to 2.67 Å. At a charge of −2, with one unpaired electron and 88% of the atoms' spin on two O, its 6 nearest O (at first 2.21 to 2.45 Å away) move by 0.2 to 0.5 Å outwards. At a charge of −1, one O atom nearby moves 1.0 Å away from the site, and then has 1 O at 1.54 Å. At a charge of +1, one O atom nearby moves 1.6 Å, and then has 1 O at 1.52 Å, while one other O atom moves 1.1 Å away from the site, and 4 atoms have between them formed 2 O–O bonds of 1.52 Å.", "Formation energy, not settled: 1.58 eV with the Fermi level in mid-gap (3.59 eV at the valence-band top and −4.94 eV at the conduction-band bottom), under the conditions of growth that favour the defect most, with a chemical potential, counted from the element at 0 K, of −8.14 eV for Y, in equilibrium with O₂ gas at 1000 K and 1 bar, solid BaO from the Materials Project and solid BaY₂O₄ from the Materials Project. Under the conditions that favour it least, it costs 6.54 eV more. Where the energy is below zero, the defect would form until it had moved the Fermi level. These energies put the crystal 56 meV per atom above its competing phases of other formulas, so it is taken as level with them, which narrows the chemical potentials' range or fixes them.", "At a charge of −2 the defect can capture an electron from the conduction-band bottom, which frees 2.64 eV. Its luminescence isn't settled, since its levels aren't, so these numbers are only for information. The atoms then rearrange, by 19.8 amu^½ Å in mass-weighted distance, and give 1.30 eV to phonons, so the emission peaks at 1.35 eV. Of that relaxation, 0.36 eV is the correction for the cell's size, mostly for the ions' polarisation beyond it. The motion and its forces are only those within the cell. An atom moves by 1.5 Å or more, so that distance is too long if a like site lies nearer. By the forces that set off that motion, the phonons' mean energy is 46 meV, and so the Huang–Rhys factor is 28. That makes the band 0.57 eV wide at half its height in the cold, and 0.68 eV at 300 K. The two states' parabolas cross 0.35 eV up, which is the classical barrier to capture without light. Any error in HSE06's gap passes into these energies.", "At a charge of +1 and −1 at least one starting structure didn't settle, or rearranged the whole cell, and is left out. At a charge of −1 or above, the vacancy's holes can bond the anions around it in many ways. So further starting structures brought those anions together, or moved one towards the empty site. The most promising new structures, if any, were also relaxed in r²SCAN, and count where it finds them clearly lower. A still lower one isn't ruled out. Not every starting structure settled in the search for a distortion that traps a hole at a charge of −3, so a lower state at a charge of −2 may have been missed.", "These further numbers aren't settled. At a charge of −2 the search for a trapped hole found one that is bound by 2.29 eV, but without the hole that structure relaxes in PBEsol to 1.22 eV below the counted one at −3. The distortion that traps the hole costs 0.06 eV, so that its light would peak at 2.00 eV.", "The remaining notes are on the crystal's structure and ground state.", "Another structure of this formula, one built by analogy in space group Pbam, lies 5 meV per atom below the crystal."]}, "run_times": {"this_property": ["Our DFT code, r²SCAN single point (9 atoms, 72 k-points): 7 s on 4 vCPUs (Intel Xeon Platinum 8488C).", "Our DFT code, HSE06 single point with band energies (9 atoms, 36 k-points, bands at 3 k-points): 29 s on 16 vCPUs (AMD EPYC).", "Our DFT code, r²SCAN single point with band energies (9 atoms, 135 k-points, bands at 4 k-points): 6 s on 4 vCPUs (AMD EPYC 9R45).", "Our DFT code, r²SCAN DFPT Γ-point phonons, permittivity and Born charges with their ground state (9 atoms, 72 k-points, further k-points of its own for the field's response): 19 s on 16 vCPUs (AMD EPYC).", "pydefect, finite-size charge corrections, 49 runs: 2 to 5 s each on 4 vCPUs, summing to 1.9 min.", "Its runs, timed or not, include those on the perfect crystal, and any on an element, but not those behind its hull of competing phases."]}}